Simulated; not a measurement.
{"material": "amorphous Ca₀.₆Hf₀.₄O₁.₄ on InAs", "family": "amorphous insulators on silicon, germanium and other cubic channels", "design": {"channel": "InAs", "host": "Ca", "guest": "Hf", "share": 0.4, "nitrogen": 0}, "what": "one cell of amorphous Ca₀.₆Hf₀.₄O₁.₄", "formula": "Ca27Hf18O63", "method": "Quenched from the melt with the learned potential PET-MAD, which also gave the vibrations, and relaxed with its cell in r²SCAN (our DFT code). The gap with vibrations is from one snapshot, so its difference from the gap at rest is noisy. A gap is at Γ. It passes over one filled level for every 20 anions, and up to as many empty ones that are spread over fewer than ten atoms. The optical permittivity is from r²SCAN in VASP.", "check_against_measurements": {"summary": "This method failed its check, against internal photoemission from one group on 12 channels and photoemission from seven groups on silicon. Between channels, a change in the insulator's conduction edge over the channel's valence edge was 0.68 eV off (root mean square), where 0.5 was allowed and predicting no change gives 0.70. A change of insulator was 0.69 eV off for electrons, against 0.64, and 0.87 for holes, against 0.92. Without silica, both were about twice as far off as predicting no change. Against internal photoemission, the conduction edges of insulators other than silica lay 0.5 eV too low on silicon, on average, and 0.5 eV too high on germanium. Barriers for holes were 0.7 eV too high on average, and Al₂O₃'s and HfO₂'s on silicon 0.9 to 2.3 eV too high. Nine of the alloy channels weren't compared, SiGe among them. The channel's gap, which the barrier for electrons subtracts, is unchecked, as are the density, the permittivity and the bonds.", "properties": {}}, "caveats": ["By our own rule, a cell is partly crystallised if its cations' strongest Bragg peak is over half a perfect crystal's. Glassy ones have 0.15 to 0.4 of it, and some lie between.", "The hybrid's gaps of these glasses can miss those of real films by about 2 eV either way. Silica's is 9.9 eV against a measured 8.9 (Afanas'ev and Stesmans, 2000)."], "quench_ps": 14.4, "partly_crystallised": false, "density_g_cm3": 5.633, "optical_permittivity_zz": 3.533, "gap_ev": {"r2scan": 4.168, "hse06": 5.17, "dielectric_dependent_pbe0": 6.211, "dielectric_dependent_pbe0_with_vibrations": 6.196}, "cations": {"Ca": {"anions_around": 5.778, "median_bond_angstrom": 2.357}, "Hf": {"anions_around": 5.833, "median_bond_angstrom": 2.081}}, "largest_force_left_ev_angstrom": 0.031, "structure_from_learned_potential": {"lattice_angstrom": [[11.702, 0.0, 0.0], [0.0, 11.702, 0.0], [0.0, 0.0, 11.702]], "sites_fractional": [["Hf", 0.7302, 0.3143, 0.6995], ["O", 0.2113, 0.9139, 0.2178], ["O", 0.9986, 0.132, 0.2085], ["Ca", 0.5879, 0.5733, 0.7096], ["Ca", 0.4823, 0.8501, 0.6759], ["Hf", 0.2544, 0.367, 0.8062], ["O", 0.2934, 0.4668, 0.2044], ["Ca", 0.1437, 0.5061, 0.3288], ["Ca", 0.6692, 0.4726, 0.162], ["O", 0.0506, 0.3681, 0.2299], ["Ca", 0.4894, 0.4534, 0.9457], ["O", 0.328, 0.9083, 0.4606], ["Hf", 0.094, 0.699, 0.933], ["Ca", 0.9685, 0.2487, 0.8431], ["Ca", 0.446, 0.3702, 0.5693], ["Ca", 0.1262, 0.2682, 0.5758], ["Hf", 0.9464, 0.7678, 0.4292], ["Hf", 0.4513, 0.1598, 0.7908], ["Ca", 0.402, 0.9504, 0.2665], ["O", 0.002, 0.8184, 0.0503], ["O", 0.772, 0.913, 0.9358], ["O", 0.7798, 0.1802, 0.5904], ["O", 0.5134, 0.3506, 0.2878], ["Ca", 0.3588, 0.2405, 0.325], ["O", 0.4696, 0.1879, 0.4782], ["O", 0.0854, 0.9415, 0.5497], ["Ca", 0.685, 0.5716, 0.4656], ["O", 0.0036, 0.8951, 0.3087], ["O", 0.0588, 0.8331, 0.8284], ["O", 0.5689, 0.2149, 0.6833], ["O", 0.3045, 0.0342, 0.9774], ["O", 0.9993, 0.6802, 0.5636], ["O", 0.5423, 0.8429, 0.3366], ["O", 0.9984, 0.1548, 0.4486], ["Ca", 0.6509, 0.7326, 0.9354], ["O", 0.6018, 0.9848, 0.5968], ["O", 0.0486, 0.1421, 0.6936], ["O", 0.6449, 0.4231, 0.5939], ["O", 0.6569, 0.3913, 0.851], ["Ca", 0.182, 0.0886, 0.8234], ["O", 0.6027, 0.5906, 0.3019], ["Hf", 0.6929, 0.2448, 0.9651], ["O", 0.4854, 0.6431, 0.8602], ["Hf", 0.389, 0.891, 0.9428], ["Ca", 0.1344, 0.0524, 0.0972], ["Hf", 0.1054, 0.2219, 0.3111], ["O", 0.1461, 0.6516, 0.0959], ["Hf", 0.1015, 0.7745, 0.2099], ["O", 0.8691, 0.4033, 0.7462], ["Ca", 0.3963, 0.1891, 0.0599], ["O", 0.684, 0.1084, 0.3625], ["O", 0.8605, 0.9286, 0.4858], ["Ca", 0.8942, 0.2836, 0.1579], ["O", 0.4548, 0.8482, 0.092], ["O", 0.578, 0.7088, 0.5699], ["Hf", 0.5508, 0.7313, 0.213], ["O", 0.399, 0.5153, 0.4468], ["O", 0.2251, 0.1013, 0.3892], ["O", 0.154, 0.6341, 0.7809], ["O", 0.3672, 0.0134, 0.7469], ["O", 0.7419, 0.6222, 0.8043], ["O", 0.3858, 0.681, 0.2637], ["Ca", 0.6767, 0.8478, 0.4714], ["O", 0.1949, 0.3357, 0.4121], ["O", 0.6829, 0.7987, 0.1282], ["O", 0.2836, 0.4961, 0.9292], ["O", 0.8391, 0.3442, 0.9879], ["O", 0.2801, 0.7592, 0.9229], ["Ca", 0.3329, 0.6349, 0.0769], ["Ca", 0.1377, 0.783, 0.6529], ["Ca", 0.1758, 0.3824, 0.0791], ["Hf", 0.9476, 0.0478, 0.5897], ["O", 0.5657, 0.1178, 0.9172], ["O", 0.7502, 0.334, 0.2627], ["Ca", 0.8766, 0.0466, 0.3262], ["Hf", 0.6262, 0.131, 0.5219], ["O", 0.23, 0.2107, 0.177], ["Ca", 0.3882, 0.7169, 0.4602], ["O", 0.5752, 0.3162, 0.071], ["Ca", 0.8493, 0.7139, 0.1439], ["O", 0.5371, 0.8847, 0.8604], ["O", 0.3313, 0.7325, 0.6587], ["O", 0.8841, 0.9748, 0.7354], ["Ca", 0.6382, 0.9759, 0.0628], ["Hf", 0.9358, 0.931, 0.8951], ["O", 0.7928, 0.7135, 0.4018], ["Ca", 0.3354, 0.0743, 0.5557], ["O", 0.4871, 0.1119, 0.2052], ["O", 0.0191, 0.0679, 0.9383], ["Hf", 0.8152, 0.505, 0.8989], ["O", 0.3831, 0.4759, 0.7223], ["O", 0.3963, 0.2836, 0.8918], ["O", 0.1614, 0.7544, 0.3811], ["O", 0.3072, 0.2335, 0.6885], ["Hf", 0.3284, 0.6261, 0.7907], ["O", 0.7739, 0.1885, 0.8228], ["O", 0.156, 0.2736, 0.9127], ["O", 0.762, 0.5821, 0.0399], ["Ca", 0.0022, 0.5441, 0.7024], ["Hf", 0.626, 0.2212, 0.2374], ["Ca", 0.6988, 0.0123, 0.781], ["O", 0.9837, 0.6679, 0.2793], ["O", 0.5097, 0.5716, 0.105], ["O", 0.1236, 0.4001, 0.7052], ["Hf", 0.4371, 0.5076, 0.2854], ["O", 0.9714, 0.5813, 0.9069], ["O", 0.7302, 0.1474, 0.1078], ["Hf", 0.1703, 0.9332, 0.3974]]}, "structure_after_r2scan": {"lattice_angstrom": [[11.858, -0.141, -0.064], [-0.141, 11.275, -0.078], [-0.064, -0.078, 11.696]], "sites_fractional": [["Hf", 0.7291, 0.2994, 0.7157], ["O", 0.1996, 0.9243, 0.2101], ["O", 0.9863, 0.1507, 0.2106], ["Ca", 0.6172, 0.563, 0.693], ["Ca", 0.4998, 0.8196, 0.6885], ["Hf", 0.2504, 0.3529, 0.8196], ["O", 0.35, 0.4383, 0.147], ["Ca", 0.142, 0.5285, 0.3936], ["Ca", 0.6903, 0.5093, 0.1455], ["O", 0.0523, 0.3931, 0.2554], ["Ca", 0.4944, 0.4659, 0.9451], ["O", 0.3051, 0.9022, 0.4471], ["Hf", 0.1141, 0.7015, 0.9161], ["Ca", 0.9833, 0.2426, 0.8381], ["Ca", 0.4454, 0.3868, 0.5429], ["Ca", 0.1385, 0.232, 0.585], ["Hf", 0.9451, 0.7531, 0.4182], ["Hf", 0.4447, 0.1497, 0.8143], ["Ca", 0.391, 0.9592, 0.2617], ["O", 0.0206, 0.8175, 0.0265], ["O", 0.7902, 0.9, 0.9596], ["O", 0.7767, 0.1534, 0.612], ["O", 0.5143, 0.3627, 0.3448], ["Ca", 0.3494, 0.2379, 0.3475], ["O", 0.4597, 0.1805, 0.5008], ["O", 0.0537, 0.9065, 0.5256], ["Ca", 0.6995, 0.5038, 0.4264], ["O", 0.9945, 0.8945, 0.2906], ["O", 0.0815, 0.8452, 0.8116], ["O", 0.5734, 0.1826, 0.7093], ["O", 0.3208, 0.0562, 0.967], ["O", 0.0285, 0.6386, 0.5267], ["O", 0.5204, 0.8468, 0.3468], ["O", 0.984, 0.1479, 0.4521], ["Ca", 0.6515, 0.7281, 0.9288], ["O", 0.5919, 0.965, 0.5863], ["O", 0.0436, 0.1057, 0.6918], ["O", 0.6462, 0.3899, 0.5903], ["O", 0.6556, 0.3943, 0.8539], ["Ca", 0.1792, 0.0426, 0.815], ["O", 0.5946, 0.5973, 0.292], ["Hf", 0.6891, 0.259, 0.9827], ["O", 0.494, 0.6421, 0.8179], ["Hf", 0.401, 0.9052, 0.9352], ["Ca", 0.1216, 0.0753, 0.0952], ["Hf", 0.0956, 0.2352, 0.3238], ["O", 0.1581, 0.6421, 0.0827], ["Hf", 0.0987, 0.7657, 0.1965], ["O", 0.8671, 0.3983, 0.7515], ["Ca", 0.379, 0.2301, 0.0777], ["O", 0.6788, 0.1332, 0.3736], ["O", 0.8437, 0.916, 0.4677], ["Ca", 0.8878, 0.3153, 0.1823], ["O", 0.4652, 0.8715, 0.0936], ["O", 0.5628, 0.6826, 0.5593], ["Hf", 0.552, 0.7514, 0.2082], ["O", 0.3513, 0.5194, 0.4182], ["O", 0.2105, 0.107, 0.4168], ["O", 0.1598, 0.6301, 0.7605], ["O", 0.38, 0.981, 0.7624], ["O", 0.7554, 0.632, 0.7968], ["O", 0.3873, 0.6789, 0.2427], ["Ca", 0.6721, 0.8142, 0.4646], ["O", 0.1861, 0.3408, 0.4376], ["O", 0.6952, 0.8435, 0.1842], ["O", 0.2904, 0.5092, 0.9122], ["O", 0.8237, 0.3767, 0.0148], ["O", 0.2937, 0.7666, 0.9125], ["Ca", 0.3463, 0.6429, 0.06], ["Ca", 0.1457, 0.772, 0.6289], ["Ca", 0.1659, 0.4167, 0.096], ["Hf", 0.927, 0.0312, 0.5826], ["O", 0.5636, 0.1275, 0.9415], ["O", 0.7408, 0.3761, 0.2811], ["Ca", 0.8601, 0.0429, 0.3136], ["Hf", 0.6172, 0.1245, 0.5322], ["O", 0.2182, 0.2182, 0.202], ["Ca", 0.3922, 0.7239, 0.4493], ["O", 0.5783, 0.3448, 0.0911], ["Ca", 0.8529, 0.777, 0.12], ["O", 0.5573, 0.8906, 0.8709], ["O", 0.3322, 0.734, 0.6405], ["O", 0.8667, 0.9485, 0.7297], ["Ca", 0.6449, 0.9864, 0.0634], ["Hf", 0.9401, 0.9199, 0.8829], ["O", 0.8017, 0.6712, 0.4357], ["Ca", 0.3478, 0.0426, 0.5709], ["O", 0.472, 0.1438, 0.2236], ["O", 0.0188, 0.0641, 0.9302], ["Hf", 0.8301, 0.5193, 0.8969], ["O", 0.3558, 0.4549, 0.6973], ["O", 0.4026, 0.2961, 0.896], ["O", 0.1537, 0.7421, 0.3578], ["O", 0.2923, 0.1943, 0.7205], ["Hf", 0.3324, 0.614, 0.7645], ["O", 0.7789, 0.188, 0.8505], ["O", 0.1582, 0.2824, 0.9462], ["O", 0.7832, 0.6211, 0.0273], ["Ca", 0.0112, 0.523, 0.6898], ["Hf", 0.6176, 0.2454, 0.254], ["Ca", 0.6977, 0.0145, 0.7829], ["O", 0.9609, 0.676, 0.2537], ["O", 0.5427, 0.6245, 0.0669], ["O", 0.1096, 0.3623, 0.7246], ["Hf", 0.4365, 0.5098, 0.2775], ["O", 0.9883, 0.5795, 0.8908], ["O", 0.7259, 0.1671, 0.1296], ["Hf", 0.1528, 0.9385, 0.3859]]}, "run_times": ["r²SCAN and HSE06 on the channel's crystal in our DFT code (8 atoms): 52 s on 16 vCPUs (AMD EPYC).", "melt, quench and vibrations of the glass with PET-MAD, 6 runs (108 atoms): 1,564 to 2,542 s each on 4 vCPUs (AMD EPYC).", "r²SCAN relaxation of the glass in our DFT code, 6 runs (108 atoms): 190 to 633 s each on 16 vCPUs (AMD EPYC, Intel Xeon).", "levels of the glass in our DFT code, once with HSE06 and twice with dielectric-dependent PBE0, 6 runs (108 atoms): 453 to 905 s each on 16 vCPUs (AMD EPYC, Intel Xeon).", "melt and quench of the insulator on the channel with PET-MAD, 10 runs (256 atoms): 740 to 1,369 s each on 16 vCPUs (AMD EPYC, Intel Xeon).", "r²SCAN relaxation of the stack in our DFT code, 10 runs (256 atoms): 409 to 1,221 s each on 16 vCPUs (AMD EPYC, Intel Xeon)."]}